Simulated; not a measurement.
{"subject": "A step of wet etching: the Si–O bond of SiH(SiH₃)₂–OH, attacked in water by HF with H₃O⁺, with 3 further water molecules", "context": "The cluster is a free molecule that stands for one site of silicon, with no lattice to hold it. The etchant is met in acidified HF. Clusters and etchants are crossed systematically, so this needn't be a workable etch, and one step's rate isn't a film's etch rate.", "cluster_smiles": "[SiH3][SiH:1]([SiH3])[OH:2]", "etchant_smiles": "[FH:3].[OH3+]", "numbered_atoms": "1 is the centre, 2 leaves it, and 3 or an atom like it attacks. Protons on N, O, S and halogens are free to move, so the names are of the starting forms.", "total_charge": 1, "method": {"search": "A learned potential (OrbMol-v2), with a correction for the solvent that we fitted to DFT, searched at random for the complexes, intermediates and saddles, with protons passing directly or by way of the other molecules. It kept only paths on which the named etchant breaks the named bond, though a water may bind the centre too, and which leave the cluster's other bonds whole. So an attack by another of the molecules, on another bond or on a capping group may be faster. Most of that search ran on a quicker network that we taught to copy the potential, which then refined the lowest. All structures are closed shells, so no path by way of radicals, or of the solid's own electrons and holes, was searched.", "structures_and_vibrations": "B3LYP-D4 in PySCF, in a C-PCM continuum of water with SMD's radii (but at least 2 Å for metals), then converged the lowest candidates, followed each saddle downhill to both its ends by relaxations in short steps, and gave the vibrations, by differences of its forces. Its basis is def2-SVP on H to F, and def2-TZVP on heavier atoms without the main groups' f functions, with diffuse functions on N, chalcogens and halogens. Every structure, vibration and energy here is from DFT or beyond. ", "energies": "Final energies are single points by PySCF, in the def2-TZVPD basis with density fitting, in SMD's continuum of water at 25 °C, with SMD18's radii for Br and I and at least 2 Å for each metal. Elements past Kr have def2's scalar-relativistic core potentials, and there is no other relativity, no spin–orbit coupling and no counterpoise correction. The second continuum is C-PCM, with 1.2 times the van der Waals radii (1.32 Å for H, and at least 2.4 Å for metals) and no surface tensions. The values in a vacuum are on the same structures. There most ions with two or more negative charges don't bind their last electrons, which only the basis holds in. CCSD(T) is a composite estimate of its basis limit in a vacuum, with ωB97M-V's solvation energy added: Hartree–Fock in quadruple zeta, MP2's correlation extrapolated from triple and quadruple zeta (both by PySCF), and Psi4's DLPNO-CCSD(T) less its local MP2 in triple zeta, with its normal cut-offs, but for a tight one on pairs and looser ones on triples. The bases are jun-cc-pV(n+d)Z for H, B to F and Al to Cl, cc-pwCVnZ for the d block, and aug-cc-pwCVnZ less its highest diffuse shell for the heavier p block, with core potentials from Cu on. The d block's outer cores and the heavier p block's d shells are correlated, and other cores are frozen. On 14 small reactions of ours, the local approximation was 0.014 eV (0.6% of their mean size) from canonical CCSD(T) on average, and at most 0.04 eV (3%), and bound every complex a little too weakly.", "charges_and_bond_orders": "Charges, Wiberg's bond orders (both in intrinsic atomic orbitals) and frontier levels are ωB97M-V's in SMD. Atoms are numbered by their lines in that point's own structure, and angles are in degrees.", "free_energies": "A free energy adds to each method's energy the zero-point and thermal terms of a rigid rotor and harmonic oscillator, with Grimme's free-rotor entropy for soft modes, at 1 mol/L. Each state is the lowest arrangement that was found for it, with no symmetry number or entropy of conformers, so values are for one bond. Changes of conformer and of hydrogen bonds, the moves of protons away from an intermediate's centre or within the reactants' and products' complexes, and a metal's uptake of water are all taken to be fast.", "barriers_and_rates": "The barrier is the largest rise in free energy along the path, from the separate reactants, their complex, or any intermediate that is reached before that rise's top. B3LYP-D4, with estimated thermal terms, judges which minima off the path are so reached. But where such a minimum seemed deep enough to raise the barrier, and its way in lay within about 30 kJ/mol of that top, ωB97M-V at 25 °C settles it for all methods. Every method's barrier is along the path that is lowest by ωB97M-V, which needn't be its own lowest. Rates are Eyring's, with no tunnelling or recrossing. The continuum is that of pure water at 25 °C at every temperature, which is a rough stand-in for a hot or concentrated bath, and its own entropy is counted in the energy. Bringing molecules together costs a gas's entropy here, so a barrier from the separate reactants probably grows too fast with temperature, by roughly 15 kJ/mol in 100 K, and these rates give no reliable activation energy."}, "known_errors": "These calculations missed their check against measurements, in every method. On 31 measured rates of molecules in water, ωB97M-V's barriers are 13 kJ/mol (17%) off on average, which is over a hundredfold in rate. It orders 49 of 53 clearly different pairs of molecules' rates rightly, but its differences are about as far off as the measured ones are large. Against 19 etch rates of Si, Ge and their compounds, each taken as one site's barrier, it's 27 kJ/mol (30%) off, and orders only 16 of 21 clear pairs rightly, so it doesn't predict selectivities. Its 22 activation energies are 30 kJ/mol (51%) too low on average. No molecule tested an oxidation, fluoride's attack on Si, or any bond of Si or Ge but Si–O, and nothing tested HfO₂, ZrO₂, a low-k film or any III–V compound but AlN. For Si–O bonds, ωB97M-V's barriers are 13 kJ/mol (19%) too high on average for four methylsiloxanes with H₃O⁺ and OH⁻, but 30 (30%) too low against six etch rates of silica. In our own tests, three new searches in place of the one, with an earlier and less thorough way of following them up, moved 102 barriers by 4 kJ/mol (6%) on average, 13 of them by over 10, and by at most 26. Converging and vibrating the structures again in a triple-zeta basis on every atom moved 21 smaller cases' barriers by 1.2 kJ/mol (1.4%) on average, and by at most 4. The forces leave out the grid's response. Adding it, on a finer grid, moved 34 structures' free energies by 0.3 kJ/mol on average (0.4% of a typical barrier), and by at most 3.", "separate_reactants": {"about": "The zero of every level is the cluster alone at 1 mol/L, and the etchant together with its waters at 1 mol/L, each in the continuum. That leaves out the coming together of HF and H₃O⁺ from a dilute bath, whose free energy is +21 kJ/mol by ωB97M-V at 1 mol/L, from three waters round each.", "cluster": {"centre": "Si2", "centre's_charge": 0.7, "centre's_neighbours": [{"atoms": "Si2–O1", "group": "OH, which leaves", "length_ang": 1.676, "bond_order": 0.74, "charge": -0.91, "hydrogen_bonds_accepted": 0}, {"atoms": "Si2–Si3", "group": "SiH₃", "length_ang": 2.355, "bond_order": 0.96, "charge": 0.35, "angle_from_the_leaving_atom": 112}, {"atoms": "Si2–Si4", "group": "SiH₃", "length_ang": 2.355, "bond_order": 0.96, "charge": 0.35, "angle_from_the_leaving_atom": 112}, {"atoms": "Si2–H6", "group": "H", "length_ang": 1.486, "bond_order": 0.93, "charge": -0.14, "angle_from_the_leaving_atom": 104}], "highest_filled_eV": -9.28, "lowest_empty_eV": 0.769}, "etchant_with_its_waters": {"molecules": "HF + H₃O⁺ + 3 H₂O", "highest_filled_eV": -12.274, "imaginary_modes_counted_as_real_per_cm": ["30i"]}}, "mechanism": "associative: the centre takes a new group, and the bond breaks afterwards", "lowest_path_found": [{"point": "the reactants' complex", "molecules": "Si₃H₈O + HF + H₃O⁺ + 3 H₂O", "free_energy_at_25_C_kJ_per_mol": {"ωB97M-V": 26.7, "PBE0-D3(BJ)": 24.0, "r²SCAN-D4": 25.6, "LC-ωPBE-D3(BJ)": 27.6, "CCSD(T)": 28.1, "ωB97M-V in C-PCM": 32.8}, "energy_without_thermal_terms_by_ωB97M-V_kJ_per_mol": -38.8, "centre": "Si2", "centre's_charge": 0.67, "centre's_neighbours": [{"atoms": "Si2–O4", "group": "OH, which leaves", "length_ang": 1.684, "bond_order": 0.72, "charge": -0.86, "hydrogen_bonds_accepted": 1}, {"atoms": "Si2–Si1", "group": "SiH₃", "length_ang": 2.355, "bond_order": 0.97, "charge": 0.35, "angle_from_the_leaving_atom": 110}, {"atoms": "Si2–Si3", "group": "SiH₃", "length_ang": 2.353, "bond_order": 0.98, "charge": 0.36, "angle_from_the_leaving_atom": 110}, {"atoms": "Si2–H13", "group": "H", "length_ang": 1.488, "bond_order": 0.92, "charge": -0.14, "angle_from_the_leaving_atom": 107}]}, {"point": "saddle 1", "what": "Between the two ends of its descents, Si2–F5 forms, H17 moves from O7 to O4, H18 moves from F5 to O6 and H20 moves from O6 to O9.", "unstable_mode_per_cm": "417i", "that_mode_mostly_changes": ["O4–H17", "O7–H17"], "free_energy_at_25_C_kJ_per_mol": {"ωB97M-V": 43.1, "PBE0-D3(BJ)": 46.6, "r²SCAN-D4": 44.5, "LC-ωPBE-D3(BJ)": 43.1, "CCSD(T)": 53.6, "ωB97M-V in C-PCM": 46.2}, "energy_without_thermal_terms_by_ωB97M-V_kJ_per_mol": -11.1, "centre": "Si2", "centre's_charge": 0.64, "centre's_neighbours": [{"atoms": "Si2–O4", "group": "OH, which leaves", "length_ang": 1.793, "bond_order": 0.54, "charge": -0.79, "hydrogen_bonds_accepted": 1}, {"atoms": "Si2–Si1", "group": "SiH₃", "length_ang": 2.342, "bond_order": 0.98, "charge": 0.4, "angle_from_the_leaving_atom": 102}, {"atoms": "Si2–Si3", "group": "SiH₃", "length_ang": 2.344, "bond_order": 0.97, "charge": 0.37, "angle_from_the_leaving_atom": 103}, {"atoms": "Si2–F5", "group": "F", "length_ang": 2.237, "bond_order": 0.18, "charge": -0.61, "hydrogen_bonds_accepted": 1, "angle_from_the_leaving_atom": 175}, {"atoms": "Si2–H13", "group": "H", "length_ang": 1.475, "bond_order": 0.93, "charge": -0.13, "angle_from_the_leaving_atom": 94}], "other_changing_bonds": [{"atoms": "O4–H17", "length_ang": 1.247, "bond_order": 0.38}, {"atoms": "F5–H18", "length_ang": 1.223, "bond_order": 0.33}, {"atoms": "O6–H18", "length_ang": 1.134, "bond_order": 0.49}, {"atoms": "O6–H20", "length_ang": 1.027, "bond_order": 0.65}, {"atoms": "O7–H17", "length_ang": 1.169, "bond_order": 0.45}, {"atoms": "O9–H20", "length_ang": 1.54, "bond_order": 0.18}]}, {"point": "intermediate 1", "what": "an adduct", "molecules": "Si₃H₉OF + H₃O⁺ + 3 H₂O", "free_energy_at_25_C_kJ_per_mol": {"ωB97M-V": 17.5, "PBE0-D3(BJ)": 28.5, "r²SCAN-D4": 30.1, "LC-ωPBE-D3(BJ)": 24.6, "CCSD(T)": 21.3, "ωB97M-V in C-PCM": 23.9}, "energy_without_thermal_terms_by_ωB97M-V_kJ_per_mol": -48.2, "centre": "Si2", "centre's_charge": 0.69, "centre's_neighbours": [{"atoms": "Si2–O4", "group": "OH₂, which leaves", "length_ang": 2.439, "bond_order": 0.16, "charge": -0.76, "hydrogen_bonds_accepted": 0}, {"atoms": "Si2–Si1", "group": "SiH₃", "length_ang": 2.347, "bond_order": 0.98, "charge": 0.37, "angle_from_the_leaving_atom": 82}, {"atoms": "Si2–Si3", "group": "SiH₃", "length_ang": 2.345, "bond_order": 0.98, "charge": 0.39, "angle_from_the_leaving_atom": 79}, {"atoms": "Si2–F5", "group": "F", "length_ang": 1.703, "bond_order": 0.5, "charge": -0.6, "hydrogen_bonds_accepted": 1, "angle_from_the_leaving_atom": 175}, {"atoms": "Si2–H13", "group": "H", "length_ang": 1.479, "bond_order": 0.92, "charge": -0.14, "angle_from_the_leaving_atom": 76}]}, {"point": "held point 1", "what": "No lower saddle was found for this part, in which Si2–O4 breaks. In its place this is the structure relaxed with Si2–O4 held apart, from which DFT falls to the bonded side when it's let go.", "force_left_on_that_bond_eV_per_ang": 0.11, "free_energy_at_25_C_kJ_per_mol": {"ωB97M-V": 27.3, "PBE0-D3(BJ)": 36.4, "r²SCAN-D4": 38.4, "LC-ωPBE-D3(BJ)": 33.2, "CCSD(T)": 25.7, "ωB97M-V in C-PCM": 36.2}, "energy_without_thermal_terms_by_ωB97M-V_kJ_per_mol": -31.0, "centre": "Si2", "centre's_charge": 0.7, "centre's_neighbours": [{"atoms": "Si2–O4", "group": "OH₂, which leaves", "length_ang": 3.366, "bond_order": 0, "charge": -0.82, "hydrogen_bonds_accepted": 0}, {"atoms": "Si2–Si1", "group": "SiH₃", "length_ang": 2.355, "bond_order": 0.97, "charge": 0.37, "angle_from_the_leaving_atom": 70}, {"atoms": "Si2–Si3", "group": "SiH₃", "length_ang": 2.353, "bond_order": 0.98, "charge": 0.39, "angle_from_the_leaving_atom": 86}, {"atoms": "Si2–F5", "group": "F", "length_ang": 1.665, "bond_order": 0.57, "charge": -0.58, "hydrogen_bonds_accepted": 1, "angle_from_the_leaving_atom": 168}, {"atoms": "Si2–H13", "group": "H", "length_ang": 1.483, "bond_order": 0.93, "charge": -0.14, "angle_from_the_leaving_atom": 69}]}, {"point": "the products' complex", "molecules": "Si₃H₇F + H₃O⁺ + 4 H₂O", "free_energy_at_25_C_kJ_per_mol": {"ωB97M-V": 1.1, "PBE0-D3(BJ)": 10.2, "r²SCAN-D4": 11.7, "LC-ωPBE-D3(BJ)": 7.2, "CCSD(T)": 1.8, "ωB97M-V in C-PCM": 2.3}, "energy_without_thermal_terms_by_ωB97M-V_kJ_per_mol": -61.6, "centre": "Si2", "centre's_charge": 0.72, "centre's_neighbours": [{"atoms": "Si2–O4", "group": "OH₂, which leaves", "length_ang": 4.039, "bond_order": 0, "charge": -0.73, "hydrogen_bonds_accepted": 1}, {"atoms": "Si2–Si1", "group": "SiH₃", "length_ang": 2.355, "bond_order": 0.97, "charge": 0.37}, {"atoms": "Si2–Si3", "group": "SiH₃", "length_ang": 2.354, "bond_order": 0.97, "charge": 0.37}, {"atoms": "Si2–F5", "group": "F", "length_ang": 1.662, "bond_order": 0.56, "charge": -0.61, "hydrogen_bonds_accepted": 0}, {"atoms": "Si2–H13", "group": "H", "length_ang": 1.481, "bond_order": 0.92, "charge": -0.15}], "imaginary_modes_counted_as_real_per_cm": ["44i"]}], "barrier": {"at_25_C_kJ_per_mol": {"ωB97M-V": 43.1, "PBE0-D3(BJ)": 46.6, "r²SCAN-D4": 44.5, "LC-ωPBE-D3(BJ)": 43.1, "CCSD(T)": 53.6, "ωB97M-V in C-PCM": 46.2}, "range_over_the_methods_kJ_per_mol": 10.5, "that_range_as_percent_of_ωB97M-V's_barrier": 24, "by_ωB97M-V_it_runs": "from the separate reactants to saddle 1", "its_parts_by_ωB97M-V_kJ_per_mol": {"energy_in_a_vacuum": -24.5, "the_continuum": 13.4, "zero_point_energy": 2.4, "thermal_enthalpy": 1.0, "minus_T_times_entropy": 50.7}, "the_same_rise_by_the_structures'_B3LYP-D4_kJ_per_mol": 48.4}, "rates": [{"celsius": 25, "barrier_by_ωB97M-V_kJ_per_mol": 43.1, "log10_of_the_rate_per_second_with_1_mol_per_L_of_etchant_with_its_parts_together": {"ωB97M-V": 5.2, "PBE0-D3(BJ)": 4.6, "r²SCAN-D4": 5.0, "LC-ωPBE-D3(BJ)": 5.3, "CCSD(T)": 3.4, "ωB97M-V in C-PCM": 4.7}}, {"celsius": 80, "barrier_by_ωB97M-V_kJ_per_mol": 53.0, "log10_of_the_rate_per_second_with_1_mol_per_L_of_etchant_with_its_parts_together": {"ωB97M-V": 5.0, "PBE0-D3(BJ)": 4.5, "r²SCAN-D4": 4.8, "LC-ωPBE-D3(BJ)": 5.0, "CCSD(T)": 3.5, "ωB97M-V in C-PCM": 4.6}}], "net_reaction": {"about": "That bond's reaction with the neutral reagent, between separate molecules in the continuum with no explicit water, each at 1 mol/L but for water, which is pure. Against eight measured equilibria, ωB97M-V's net reactions are 28 kJ/mol (109%) too favourable for the four in which HF replaces a borate's OH, and 6 (47%) off on average for the rest. Against the NBS tables (Wagman et al., J. Phys. Chem. Ref. Data 11, Suppl. 2, 1982), ωB97M-V in SMD hydrates a lone HF 14 kJ/mol (43%) too weakly, and a water 4 kJ/mol (16%) too strongly, which by itself makes the side with HF too high.", "smiles": "F + O[SiH]([SiH3])[SiH3] >> F[SiH]([SiH3])[SiH3] + O", "free_energy_at_25_C_kJ_per_mol": {"ωB97M-V": -32.0, "PBE0-D3(BJ)": -29.0, "r²SCAN-D4": -32.1, "LC-ωPBE-D3(BJ)": -30.5, "CCSD(T)": -31.5, "ωB97M-V in C-PCM": -29.2}, "energy_without_thermal_terms_by_ωB97M-V_kJ_per_mol": -40.6}, "other_saddles_or_held_points": {"about": "These are the structures' own B3LYP-D4 energies, with no thermal terms, above the reactants' complex. None is on the paths above.", "list": [{"between": ["the reactants' complex", "an adduct"], "is_a_saddle": true, "energy_kJ_per_mol": 50.6, "changing_bonds_ang": ["Si–F 2.00", "F–H 1.37", "O–H 1.06"]}, {"between": ["the products' complex", "an adduct"], "is_a_saddle": true, "energy_kJ_per_mol": 62.2, "changing_bonds_ang": ["Si–O 1.88", "Si–F 1.77", "O–H 1.06", "O–H 1.45"]}]}, "starts_in_the_search": 9762, "series": ["Si–OH, with H or SiH₃ on the centre, in which what changes is the number of SiH₃ groups on the centre", "SiH(SiH₃)₂–OH with each etchant"], "structures_ang": {"the separate cluster": ["O -0.884 -1.201 -1.616", "Si -0.354 0.138 -0.758", "Si -1.498 0.364 1.288", "Si 1.972 0.069 -0.392", "H -0.777 -2.074 -1.207", "H -0.682 1.289 -1.640", "H -1.045 1.600 1.982", "H -2.969 0.446 1.080", "H -1.213 -0.800 2.169", "H 2.719 -0.046 -1.674", "H 2.406 1.311 0.303", "H 2.326 -1.096 0.463"], "the reactants' complex": ["Si 1.002 -2.859 -0.393", "Si -0.178 -1.338 -1.749", "Si -2.499 -1.614 -1.482", "O 0.262 0.245 -1.375", "F 1.641 -0.223 2.218", "O 1.065 3.376 0.632", "O 2.186 1.089 0.097", "O -0.727 -0.138 2.139", "O -1.172 1.753 0.279", "H 0.433 -2.894 0.979", "H 2.440 -2.491 -0.305", "H 0.892 -4.220 -0.985", "H 0.207 -1.560 -3.169", "H -2.864 -1.431 -0.052", "H -3.262 -0.632 -2.299", "H -2.877 -2.989 -1.901", "H -0.393 0.803 -0.871", "H 1.510 0.699 -0.568", "H 0.566 -0.210 2.189", "H 1.255 3.734 1.515", "H 1.244 4.103 0.013", "H 1.840 2.024 0.306", "H 2.066 0.554 0.945", "H -1.094 -0.978 1.820", "H -0.979 0.552 1.464", "H -0.530 2.483 0.435", "H -2.035 2.164 0.118"], "saddle 1": ["Si -3.195 -1.696 0.383", "Si -1.202 -0.466 0.366", "Si -1.267 1.711 -0.502", "O -0.911 -0.197 2.114", "F -1.402 -0.916 -1.816", "O 0.649 -0.843 -2.976", "O 1.303 0.430 2.850", "O 2.555 1.248 0.675", "O 2.579 -0.735 -1.289", "H -4.196 -1.079 -0.524", "H -2.949 -3.092 -0.067", "H -3.783 -1.750 1.751", "H 0.054 -1.214 0.171", "H -2.533 1.941 -1.247", "H -1.178 2.733 0.578", "H -0.130 1.935 -1.435", "H 0.227 0.120 2.514", "H -0.341 -0.873 -2.423", "H -1.587 0.272 2.630", "H 1.421 -0.756 -2.305", "H 0.666 -0.051 -3.540", "H 1.813 0.747 2.038", "H 1.770 -0.352 3.192", "H 3.482 1.474 0.865", "H 2.162 2.074 0.348", "H 3.440 -0.656 -1.728", "H 2.555 -0.009 -0.623"], "intermediate 1": ["Si 1.770 -0.765 -1.079", "Si 0.345 -1.204 0.733", "Si 1.276 -2.266 2.605", "O 1.619 0.627 1.718", "F -0.670 -2.411 0.087", "O -2.776 0.737 -0.897", "O 0.509 2.915 0.809", "O -0.878 2.321 -1.583", "O -2.405 -1.541 -1.849", "H 1.547 -1.742 -2.180", "H 3.189 -0.863 -0.647", "H 1.544 0.601 -1.620", "H -0.675 -0.173 1.021", "H 0.998 -3.728 2.579", "H 2.750 -2.073 2.623", "H 0.711 -1.707 3.861", "H 2.584 0.673 1.643", "H -3.229 -2.051 -1.909", "H -1.217 3.105 -2.046", "H -2.011 1.357 -1.193", "H -2.728 0.663 0.074", "H -0.249 1.909 -2.200", "H 0.050 2.750 -0.044", "H 1.141 3.625 0.621", "H 1.274 1.496 1.381", "H -1.838 -2.021 -1.208", "H -2.630 -0.234 -1.301"], "held point 1": ["Si 1.789 -0.816 -0.832", "Si 0.247 -1.348 0.867", "Si 1.192 -2.407 2.743", "O 2.102 1.315 1.759", "F -0.808 -2.454 0.205", "O -2.680 0.559 -1.156", "O -0.006 2.909 0.952", "O -0.851 2.271 -1.669", "O -2.101 -1.662 -2.153", "H 1.529 0.526 -1.410", "H 1.662 -1.831 -1.912", "H 3.175 -0.863 -0.303", "H -0.618 -0.204 1.242", "H 2.102 -1.468 3.445", "H 0.124 -2.851 3.677", "H 1.966 -3.595 2.297", "H 2.869 1.527 1.208", "H -1.716 -2.196 -1.432", "H -1.185 3.016 -2.196", "H -1.935 1.234 -1.378", "H -2.713 0.462 -0.187", "H -0.111 1.901 -2.181", "H 0.197 3.856 0.986", "H -0.281 2.742 0.025", "H 1.385 1.909 1.433", "H -2.886 -2.149 -2.453", "H -2.447 -0.383 -1.575"], "the products' complex": ["Si -0.948 0.382 3.030", "Si 0.974 -0.087 1.752", "Si 1.298 -2.373 1.291", "O 2.816 -0.385 -1.829", "F 2.256 0.369 2.705", "O -1.041 -0.698 -0.041", "O -2.323 1.666 -0.500", "O -0.621 1.888 -2.662", "O 0.271 -0.465 -2.265", "H -1.866 -0.785 3.043", "H -0.554 0.687 4.432", "H -1.679 1.557 2.485", "H 1.120 0.788 0.566", "H 2.455 -2.890 2.072", "H 1.559 -2.610 -0.151", "H 0.088 -3.141 1.684", "H 3.032 0.226 -1.105", "H -0.209 -0.682 -1.394", "H 3.309 -0.048 -2.596", "H -1.605 0.108 -0.158", "H -1.655 -1.439 0.081", "H -3.277 1.653 -0.677", "H -2.213 2.272 0.252", "H -1.119 2.010 -3.486", "H -1.289 1.935 -1.936", "H 1.276 -0.422 -2.083", "H -0.054 0.486 -2.508"]}, "run_times": ["search by a learned potential (OrbMol-v2) plus a model of solvation (27 atoms): 506 s on 32 vCPUs (AMD EPYC).", "convergence of saddles, with the descents to their ends, by B3LYP-D4 in C-PCM water, in PySCF, 8 runs (27 atoms): 161 to 1,139 s each on 8 vCPUs (AMD EPYC).", "relaxation of the lowest candidates by B3LYP-D4 in C-PCM water, in PySCF, 3 runs (27 atoms): 381 to 432 s each on 8 vCPUs (AMD EPYC, Intel Xeon).", "vibrations by B3LYP-D4 in C-PCM water, in PySCF, 5 runs (27 atoms): 786 to 2,359 s each on 16 vCPUs (AMD EPYC, Intel Xeon).", "search by a learned potential (OrbMol-v2) plus a model of solvation, 3 runs (11 to 15 atoms): 17 to 392 s each on 16 vCPUs (AMD EPYC).", "relaxation of the lowest candidates by B3LYP-D4 in C-PCM water, in PySCF, 5 runs (2 to 15 atoms): 12 to 165 s each on 4 vCPUs (AMD EPYC, Intel Xeon).", "vibrations by B3LYP-D4 in C-PCM water, in PySCF, 5 runs (2 to 15 atoms): 7 to 311 s each on 4 vCPUs (AMD EPYC).", "search by a learned potential (OrbMol-v2) plus a model of solvation, 2 runs (2 to 3 atoms): 10 to 11 s each on 4 vCPUs (AMD EPYC).", "def2-TZVPD single points in PySCF, in four functionals in SMD water, and in ωB97M-V also in C-PCM and a vacuum, 10 runs (2 to 27 atoms): 11 to 840 s each on 4 vCPUs (AMD EPYC, Intel Xeon)."]}